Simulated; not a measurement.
{"formula": "Sc6Fe2Al", "space_group": "Immm", "property": "relaxed structure and formation energy", "method": {"name": "r²SCAN", "program": "dft", "known_error": "On magnetic metals in our tests, it missed measured formation enthalpies by 0.08 eV per atom and volumes by 2% on average. Its competing phases and elements may have used any of our builds. Put on one zero, their energies agreed within 0.13 meV per atom in nine of ten, but about one magnetic run in fifty ended in another state."}, "notes": ["A learned potential took the relaxation's first steps, and DFT finished it. No distortion of lower symmetry was looked for, except any that an order of spins or orbitals brings, so the crystal may be unstable against one.", "The hull is built from a list of measured and predicted phases of these elements, in the same method. Most of those were relaxed by a learned potential and then loosely by DFT, which in a few left the potential's cell as it was.", "In our tests the cohesive energies of 22 transition metals missed by 0.4 eV per atom on average, and a compound carries its elements' errors in proportion.", "The states at the Fermi level are averaged over about 0.1 eV.", "A label such as Sc1 counts that element's sites, in the structure's order.", "The formation energy is relative to hcp Sc (ferromagnetic in r²SCAN, unlike the real metal; the moments lower that metal by about 40 meV per Sc atom), ferromagnetic bcc Fe and fcc Al.", "Our list of phases has no other structure of this formula, so none was compared.", "r²SCAN puts the magnetic metals Cr, Fe and Co too low in energy beside many of their compounds, so one that has been made can seem unstable, most of all where that element is among its competing phases. In our tests, the formation energies of CoSb, Co₂P, Zr₂Co, HfCo₂, FeGe, FeSi and Cr₃Si lay about 0.1 to 0.2 eV per atom above measured ones, but those of Pt's alloys with Cr or Fe (CrPt₃, FePt, FePt₃ and Fe₃Pt) lay about as far below.", "r²SCAN can give a metal moments that are too large, or that the real one lacks, and can choose the wrong order."], "values": {"formation_energy_eV_per_atom": -0.132, "energy_above_hull_meV_per_atom": 54, "cohesive_energy_eV_per_atom": 4.25, "band_gap_eV": 0.0, "states_at_fermi_level_per_eV_per_atom": 0.77, "unenhanced_sommerfeld_coefficient_mJ_per_K2_per_mol_of_atoms": 1.81, "density_g_per_cm3": 3.7, "volume_Å3_per_atom": 20.38, "magnetic_order": "ferromagnetic", "kind_of_order_is_decided_in_this_method": true, "net_moment_μB_per_formula_unit": 2.13, "dimensions_of_bonding": 3, "is_polar": false, "nearest_neighbours_Å": {"Fe–Fe": 2.17, "Sc–Fe": 2.63, "Sc–Al": 2.88}, "neighbours": {"Sc1": "2 Fe at 2.66 and 2.92 Å, 2 Al at 2.88 and 3.03 Å and 9 Sc at 3.23 to 3.63 Å", "Sc2": "3 Fe (1 at 2.63 and 2 at 2.78 Å), 1 Al at 3.12 Å and 9 Sc at 3.23 to 3.43 Å", "Sc3": "3 Fe (2 at 2.77 and 1 at 2.99 Å), 2 Al at 2.99 and 3.40 Å and 9 Sc at 3.27 to 3.37 Å", "Fe1": "1 Fe at 2.29 Å, 8 Sc (2 at 2.66, 4 at 2.78 and 2 at 2.99 Å) and 1 Al at 3.26 Å", "Fe2": "1 Fe at 2.17 Å and 8 Sc (2 at 2.63, 4 at 2.77 and 2 at 2.92 Å)", "Al1": "12 Sc (4 at 3.03, 4 at 3.12 and 4 at 3.40 Å) [icosahedron]", "Al2": "8 Sc (4 at 2.88 and 4 at 2.99 Å) and 2 Fe at 3.26 Å"}, "lowest_mixture_of_other_formulas": [{"formula": "Sc3Al", "space_group": "P6_3/mmc", "share_of_atoms": 0.444, "formation_energy_eV_per_atom": -0.295, "structure_is_from": "the Materials Project"}, {"formula": "ScFe2", "space_group": "Fd-3m", "share_of_atoms": 0.333, "formation_energy_eV_per_atom": -0.164, "structure_is_from": "the Materials Project"}, {"formula": "Sc", "share_of_atoms": 0.222}], "energy_above_that_mixture_meV_per_atom": 54}, "structure": {"cell": {"a": 8.933, "b": 8.816, "c": 9.317}, "sites": [["Sc", "8l", 0, 0.2939, 0.2392], ["Sc", "8m", 0.2084, 0, 0.1842], ["Sc", "8n", 0.2804, 0.3147, 0], ["Fe", "4g", 0, 0.1301, 0], ["Fe", "4i", 0, 0, 0.3833], ["Al", "2b", 0, 0.5, 0.5], ["Al", "2d", 0.5, 0, 0.5]], "relaxed_in": "r²SCAN", "before_relaxation": {"source": "a calculated one from the Alexandria database", "space_group": "Immm", "cell": {"a": 8.66, "b": 8.791, "c": 9.368}, "sites": [["Sc", "8l", 0, 0.2972, 0.2418], ["Sc", "8m", 0.1909, 0, 0.1726], ["Sc", "8n", 0.2809, 0.3148, 0], ["Fe", "4g", 0, 0.1697, 0], ["Fe", "4i", 0, 0, 0.3839], ["Al", "2b", 0, 0.5, 0.5], ["Al", "2d", 0.5, 0, 0.5]]}}, "notes_on_the_results": {"notes": ["The relaxed crystal is itself among the listed phases, one from Alexandria."]}, "run_times": {"relaxation_and_ground_state": ["The learned potential PET-OMat, first guess at the structure, which DFT may not use (18 atoms): 10 s on 4 vCPUs (AMD EPYC).", "r²SCAN single point, 2 runs (18 atoms): 22 s (96 k-points, light settings) and 31 s (3×3×3 k-mesh, spin-polarised) on 4 vCPUs (Intel Xeon).", "r²SCAN single point, 28 runs (spin-polarised): from 7 s (18 atoms, 96 k-points, light settings) to 2.1 min (72 atoms, 64 k-points) on 16 vCPUs, summing to 16 min.", "r²SCAN relaxation, 3 runs (spin-polarised): from 40 s (18 atoms, 108 k-points, 8 steps) to 2.5 min (72 atoms, 36 k-points, 5 steps) on 16 vCPUs (AMD EPYC), summing to 4.1 min.", "r²SCAN single point (18 atoms, 96 k-points, spin-polarised, light settings): 21 s on 16 vCPUs (AMD EPYC).", "r²SCAN single point with band energies (18 atoms, 256 k-points, bands at 102 k-points, spin-polarised): 59 s on 16 vCPUs (AMD EPYC).", "Together these used 5.8 vCPU-hours."]}}